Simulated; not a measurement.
{"formula": "Ti2CS", "space_group": "P6_3/mmc", "property": "relaxed structure and ground state", "method": {"name": "optB88-vdW", "program": "VASP 6.6.1", "in_general": "The crystal is relaxed with density functional theory in VASP, a plane-wave PAW code, using optB88-vdW, a nonlocal van der Waals functional, with spin. DFT starts from a learned potential's guess (PET-MAD or PET-OMat) where that lies near the starting structure, and from the starting structure too where the guess goes far. A few collinear magnetic orders are tried wherever a moment survives, and the relaxation keeps the starting symmetry unless such an order lowers it. All this is at 0 K, for perfectly ordered crystals, without zero-point energy, spin–orbit coupling or a Hubbard U. VASP gives the energies, forces and stresses, and our own optimiser moves the atoms and the cell, with the stress corrected for the finite cutoff."}, "values": {"volume_Å3_per_atom": 12.52, "density_g_per_cm3": 4.63, "formation_energy_eV_per_atom": -1.381, "band_gap_eV": 0.0, "magnetic_order": "none"}, "structure": {"cell": {"a": 3.207, "c": 11.249}, "sites": [["Ti", "4f", "1/3", "2/3", 0.5989], ["C", "2a", 0, 0, 0], ["S", "2c", "1/3", "2/3", 0.25]], "relaxed_in": "optB88-vdW", "starting_structure": "a measured one from the Crystallography Open Database", "before_relaxation": {"space_group": "P6_3/mmc", "cell": {"a": 3.21, "c": 11.2}, "sites": [["Ti", "4f", "1/3", "2/3", 0.599], ["C", "2a", 0, 0, 0], ["S", "2c", "1/3", "2/3", 0.25]]}}, "measured": ["Measured at an unlisted temperature: a = 3.210 Å and c = 11.200 Å (Wyckoff, Crystal Structures, volume 1, 1963; COD 9008971). The relaxed volume is 0.2% larger. In the measured cell, the relaxed fractional coordinates put every atom within 0.01 Å of its measured place."], "notes_on_the_results": {"notes": ["Relaxed Ti₂CS: space group P6_3/mmc, 8 atoms in the primitive cell, 12.52 Å³ per atom, 4.63 g/cm³", "Neighbours: Ti has 3 C at 2.16 Å, 3 S at 2.51 Å and 10 Ti (3 at 2.90, 6 at 3.21 and 1 at 3.40 Å) [TiC₃S₃ octahedron, angles 79 to 96°]. C has 6 Ti at 2.16 Å. S has 6 Ti at 2.51 Å.", "Formation energy: −1.381 eV per atom, from hcp Ti (space group P6_3/mmc), graphite (space group P6_3/mmc) and orthorhombic S₈ (space group Fddd).", "Magnetism: no moments. No lower state came from starting with parallel spins.", "Band gap (optB88-vdW): none, so it is a metal. Its electrons could fill whole bands, but these overlap the next by at least 0.89 eV. The density of states at the Fermi level, averaged over about 0.1 eV, is 0.25 per eV per atom."]}, "run_times": {"this_calculation": ["VASP, optB88-vdW single point, 4 runs (8 atoms): from 34 s (300 k-points, light settings) to 68 s (576 k-points) on 16 vCPUs, summing to 3.1 min.", "The learned potential PET-OMat, finite-difference Hessian to precondition DFT's relaxation (8 atoms): 9 s on 4 vCPUs (AMD EPYC).", "VASP, optB88-vdW relaxation (8 atoms, 243 k-points, 4 steps): 2.8 min on 16 vCPUs (AMD EPYC).", "VASP, optB88-vdW single point with band energies (8 atoms, 576 k-points, bands at 108 k-points): 94 s on 16 vCPUs (AMD EPYC).", "Together these used 2.0 vCPU-hours."]}}